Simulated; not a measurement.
{"formula": "GaTiF6", "space_group": "P-1", "property": "infrared spectrum", "method": {"name": "r²SCAN+U (U = 1.4 eV on Ti), from the harmonic vibrations at Γ and the Born charges, with those charges from Berry phases, and with the electronic permittivity in HSE06", "program": "dft", "known_error": "In our tests of r²SCAN on 200 measured infrared and Raman lines of 41 crystals, half of the frequencies were within 1.6% and nine in ten within 7%, soft ones worst, but no intensity was compared with a measurement; none of those tests was on a magnet."}, "notes": ["In our tests HSE06's electronic permittivity was 5% below the measured one in MnO, and 7 to 25% below PBEsol+U's in four oxides.", "By symmetry, the optical modes are 9Ag, seen in Raman spectra alone; and 12Au, seen in infrared spectra alone.", "Only a few kinds of bond are examined in naming a mode's motion, so it may also stretch others.", "The lines are at their harmonic, transverse frequencies. Stability away from Γ wasn't calculated. Intensities are areas, averaged over directions and for a mole of the formula as it's written. A relative one has the largest as 100, and is null where symmetry forbids the line. Only the main shares of the kinetic energy are given.", "The remaining notes are on the crystal's structure and ground state.", "In our tests on five chlorides and bromides, the gap in r²SCAN with a U was up to 1.5 eV too narrow. We have tested no fluoride, whose gap may be several eV too narrow.", "r²SCAN+U can choose the wrong magnetic order, or give one to a crystal that really has none.", "A U can give moments to a compound with one d electron that really has none, as it does the metal SrVO₃, and VO₂, whose ions really pair.", "With a U, an order of the d orbitals can distort a crystal far more than it really does."], "caution": "Some of these results are doubtful; see the notes after them.", "values": {"infrared_active_lines": 12, "strongest_line_cm-1": 530, "its_intensity_km_per_mol": 700, "total_intensity_km_per_mol": 2918, "highest_polar_longitudinal_frequency_cm-1": 691, "lines": [{"frequency_cm-1": 94, "symmetry": "Ag", "relative_intensity": null, "raman_active": true, "kinetic_energy": "F 100%"}, {"frequency_cm-1": 121, "symmetry": "Ag", "relative_intensity": null, "raman_active": true, "kinetic_energy": "F 100%"}, {"frequency_cm-1": 172, "symmetry": "Au", "relative_intensity": 7, "raman_active": false, "kinetic_energy": "F 93%"}, {"frequency_cm-1": 174, "symmetry": "Au", "relative_intensity": 12, "raman_active": false, "kinetic_energy": "F 91%"}, {"frequency_cm-1": 204, "symmetry": "Ag", "relative_intensity": null, "raman_active": true, "kinetic_energy": "F 100%"}, {"frequency_cm-1": 209, "symmetry": "Au", "relative_intensity": 11, "raman_active": false, "kinetic_energy": "F 75%, Ga 17%"}, {"frequency_cm-1": 222, "symmetry": "Au", "relative_intensity": 29, "raman_active": false, "kinetic_energy": "F 68%, Ti 18%"}, {"frequency_cm-1": 235, "symmetry": "Au", "relative_intensity": 23, "raman_active": false, "kinetic_energy": "F 48%, Ga 29%, Ti 22%"}, {"frequency_cm-1": 237, "symmetry": "Au", "relative_intensity": 28, "raman_active": false, "kinetic_energy": "F 55%, Ga 31%"}, {"frequency_cm-1": 243, "symmetry": "Ag", "relative_intensity": null, "raman_active": true, "kinetic_energy": "F 100%"}, {"frequency_cm-1": 283, "symmetry": "Ag", "relative_intensity": null, "raman_active": true, "kinetic_energy": "F 100%"}, {"frequency_cm-1": 306, "symmetry": "Ag", "relative_intensity": null, "raman_active": true, "kinetic_energy": "F 100%"}, {"frequency_cm-1": 312, "symmetry": "Ag", "relative_intensity": null, "raman_active": true, "kinetic_energy": "F 100%"}, {"frequency_cm-1": 373, "symmetry": "Au", "relative_intensity": 20, "raman_active": false, "kinetic_energy": "Ti 40%, Ga 36%, F 24%"}, {"frequency_cm-1": 391, "symmetry": "Au", "relative_intensity": 21, "raman_active": false, "kinetic_energy": "Ti 46%, Ga 30%, F 25%"}, {"frequency_cm-1": 400, "symmetry": "Au", "relative_intensity": 4, "raman_active": false, "kinetic_energy": "Ti 47%, Ga 31%, F 22%"}, {"frequency_cm-1": 455, "symmetry": "Ag", "relative_intensity": null, "raman_active": true, "kinetic_energy": "F 100%", "motion": "stretches Ga–F and Ti–F"}, {"frequency_cm-1": 523, "symmetry": "Au", "relative_intensity": 86, "raman_active": false, "kinetic_energy": "F 85%", "motion": "stretches Ti–F and Ga–F"}, {"frequency_cm-1": 530, "symmetry": "Au", "relative_intensity": 100, "raman_active": false, "kinetic_energy": "F 82%", "motion": "stretches Ti–F and Ga–F"}, {"frequency_cm-1": 536, "symmetry": "Au", "relative_intensity": 76, "raman_active": false, "kinetic_energy": "F 85%", "motion": "stretches Ga–F and Ti–F"}, {"frequency_cm-1": 648, "symmetry": "Ag", "relative_intensity": null, "raman_active": true, "kinetic_energy": "F 100%", "motion": "stretches Ga–F and Ti–F"}]}, "structure": {"cell": {"a": 5.009, "b": 5.07, "c": 5.35, "alpha": 62.83, "beta": 62.18, "gamma": 60.85}, "sites": [["Ga", "1a", 0, 0, 0], ["Ti", "1h", 0.5, 0.5, 0.5], ["F", "2i", 0.1222, 0.7536, 0.7632], ["F", "2i", 0.2505, 0.6492, 0.2404], ["F", "2i", 0.3593, 0.1285, 0.7508]], "relaxed_in": "r²SCAN+U (U = 1.4 eV on Ti)", "starting_structure": "a calculated one, made by putting other elements into a structure from the Materials Project or the Crystallography Open Database and relaxing it with the learned potential PET-OMat"}, "ground_state": {"method": "r²SCAN+U", "program": "dft", "energy_above_hull_meV_per_atom": 0, "magnetic_order": "ferromagnetic", "kind_of_order_is_decided_in_this_method": false}, "notes_on_the_results": {"notes": ["The second strongest line, at 523 cm⁻¹, is 86% as strong as the strongest, so a small error could make them change places.", "The Born charges, as means over directions and each element's atoms, are 3.37 for Ga, 3.59 for Ti and −1.16 for F. A line's dipole needn't follow from the mean Born charges, since their principal values run from −2.20 to −0.66 for F.", "The remaining notes are on the crystal's structure and ground state.", "The crystal's relaxation began in space group R-3 with 8 atoms in the primitive cell, and didn't keep that symmetry.", "The magnetic order is undecided, since the lowest states are too close to rank with confidence.", "The gap depends on the order: in r²SCAN+U and on the same k-points, another state, with opposed spins and no net moment, has a gap that is 0.10 eV wider."]}, "run_times": {"this_property": ["r²SCAN+U finite-difference Γ-point phonons with their ground state (8 atoms, 168 k-points, spin-polarised): 2.3 min on 16 vCPUs (AMD EPYC).", "r²SCAN+U single point with Berry-phase polarisation, 25 runs (8 atoms, 6×6×6 k-mesh, spin-polarised): 21 to 80 s each on 4 vCPUs, summing to 18 min.", "HSE06 single point (8 atoms, 48 k-points, spin-polarised): 97 s on 16 vCPUs (AMD EPYC).", "HSE06 DFPT permittivity and Born charges with their ground state (8 atoms, 48 k-points, further k-points of its own for the field's response, spin-polarised): 92 s on 16 vCPUs (AMD EPYC 9R45).", "Together these used 2.7 vCPU-hours."]}}